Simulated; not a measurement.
{"series": "Core levels of the products of the adsorption of F on the metals, nitrides and oxides that meet in selective deposition", "what_changes": "the surface", "about": "These values are gathered from the members' own records, and the series may have further members that aren't given here. A pair of members is compared in the methods that have both. The methods disagree on it if two put it in opposite orders, each by more than any stated margin, and it's otherwise too close to tell if one is within that margin. Signs are counted likewise. A percentage is null where the mean size is within the margin. Agreement between methods doesn't show that they're right.", "quantities": [{"quantity": "F 1s binding energy from the clean face's vacuum level, in eV", "methods_and_checks": ["Plane-wave PAW DFT in VASP 6.6.1, as the difference of total energies with and without a core hole, corrected on a surface for the hole's periodic images. Each functional takes the same structure, which r²SCAN+rVV10 in our DFT code relaxed, mostly from a learned potential's proposal. Each element's binding energies are tied to one measured line, so the functionals' agreement on their size shows little, and it's their changes between members that test them. The runs have a frozen core, and on our test molecules r²SCAN's 2p shifts of Al, Si, P and S were on average 6 to 7% larger than all-electron PySCF's, by up to 0.6 eV, and some metals' were off by as large a share or more. A small shift whose initial- and final-state parts nearly cancel can be off by a larger one. A member with unlike atoms of an element gives the sort that its note names. Unless the quantity names an element, that atom can be of another element from one member to the next, as the one that binds comes first. Outside metals each face has its own zero, its vacuum level, so a change of binding energy between faces includes that of their potentials, and spectra wouldn't show it as it stands. Members can differ in their site and coverage, and their own records have the known errors."], "members": [{"member": "hydroxylated α-Al₂O₃(0001), with 15.3 bridging OH per nm²", "note": "1s of F in HF (which has no bond to the surface), bonded to H; its sort is unchecked against measurements", "r²SCAN": 689.69, "HSE06": 689.9, "PBEsol": 689.35}, {"member": "α-cristobalite SiO₂(101) with 4.9 single silanols per nm²", "note": "1s of F in HF (which has no bond to the surface), bonded to H; its own record has a doubt; its sort is unchecked against measurements. Its energy was slow to settle, probably as electrons drifted into a level that the hole pulls down, so every functional's value may include some or all of that transfer.", "r²SCAN": 692.35, "HSE06": 692.54, "PBEsol": 692.02}, {"member": "amorphous SiO₂ with 4.1 Si–CH₃ per nm²", "note": "1s of F, bonded to Si of the surface; its sort is unchecked against measurements", "r²SCAN": 691.91, "HSE06": 691.84, "PBEsol": 691.82}], "agreement": {"margin": 0.1, "all methods": {"on_each_member's_sign": {"agree": 3, "disagree": 0}, "on_each_pair's_order": {"agree": 3, "disagree": 0}}, "HSE06 against r²SCAN": {"on_each_member's_sign": {"agree": 3, "disagree": 0}, "on_each_pair's_order": {"agree": 3, "disagree": 0}, "mean_difference": 0.11, "mean_absolute_difference_as_percent_of_the_mean_size": 0.0, "mean_absolute_difference_in_changes_between_members_as_percent_of_their_mean_size": 10.5}, "PBEsol against r²SCAN": {"on_each_member's_sign": {"agree": 3, "disagree": 0}, "on_each_pair's_order": {"agree": 3, "disagree": 0}, "mean_difference": -0.253, "mean_absolute_difference_as_percent_of_the_mean_size": 0.0, "mean_absolute_difference_in_changes_between_members_as_percent_of_their_mean_size": 9.4}}}]}